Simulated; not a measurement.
{"formula": "Sr4AlNbO8", "space_group": "P2_1/c", "property": "point defect", "of": {"defect": "Li on Sr's site", "site": ["Sr", "4e", 0.2115, 0.2205, 0.5463]}, "method": {"name": "HSE06 supercell at one k-point, with the atoms held where r²SCAN left them after a search in PBEsol, and corrected for its size", "program": "VASP 6.6.1, with our DFT code for the band gap and the permittivities, and pydefect 0.10.1 for the correction", "known_error": "Only two deep acceptors' levels were checked, which were 0.06 and 0.13 eV deeper than measured; it binds localised holes less deeply than our study in r²SCAN, by up to 2 eV in the widest gaps."}, "notes": ["This Li has no valence electron left to give once the defect's charge is −1, so at +1 the further holes are on the host's atoms. Only the nearest neighbours are listed, so longer bonds may be left out.", "The remaining notes are on the crystal's structure and ground state.", "In a wide-gap oxide of Ti, V, Nb, Ta, Mo or W, the gap in r²SCAN is typically 0 to 15% below the measured edge of absorption, by our tests."], "caution": "Some of these results are doubtful; see the notes after them.", "structure": {"cell": {"a": 7.175, "b": 5.821, "c": 19.715, "beta": 97.55}, "sites": [["Sr", "4e", 0.0019, 0.2499, 0.3651], ["Sr", "4e", 0.2115, 0.2205, 0.5463], ["Sr", "4e", 0.3611, 0.7162, 0.7906], ["Sr", "4e", 0.4738, 0.7516, 0.0966], ["Al", "4e", 0.2321, 0.7163, 0.4428], ["Nb", "4e", 0.1609, 0.2406, 0.7111], ["O", "4e", 0.0026, 0.5108, 0.7442], ["O", "4e", 0.049, 0.7099, 0.8747], ["O", "4e", 0.1604, 0.699, 0.0219], ["O", "4e", 0.2526, 0.0844, 0.9431], ["O", "4e", 0.2885, 0.0333, 0.1617], ["O", "4e", 0.2964, 0.5097, 0.1786], ["O", "4e", 0.3212, 0.2239, 0.2948], ["O", "4e", 0.439, 0.6589, 0.9216]], "relaxed_in": "r²SCAN", "starting_structure": "a calculated one from the Materials Project"}, "values": {"host_band_gap_eV": 4.61, "stable_charges": [1, 0, -1], "further_charges_may_be_stable": true, "transition_levels": [{"charges": "+1/0", "above_valence_band_eV": 0.08, "below_conduction_band_eV": 4.52}, {"charges": "0/-1", "above_valence_band_eV": 0.81, "below_conduction_band_eV": 3.8}]}, "ground_state": {"method": "r²SCAN", "program": "our DFT code", "energy_above_hull_meV_per_atom": 5, "magnetic_order": "none"}, "notes_on_the_results": {"notes": ["Charges from +3 to −1 were calculated, in a supercell of 112 atoms whose images lie 9.2 Å apart. There, at one mean-value k-point, away from Γ, VASP relaxed 16 defect structures with PBEsol, and then, with r²SCAN, the best at each charge that the defect held. A relaxation stops, often at its first step in the second functional, once it is predicted to gain under 4 meV more in the first or 8 meV in the second, and that gain is counted. One that runs out of steps may have up to 50 meV left. The size correction (after Kumagai and Oba) uses a static permittivity of 16 to 43 by axis. Of three sites it is on the one that is lowest at a charge of −1, by 0.07 and 0.08 eV in PBEsol. Its other charges were started only there, and on another site its levels may differ. Of the four sites that Sr has, only three were calculated.", "VASP then ran HSE06 on four of the defect's structures and on the perfect cell, with the atoms held. Those are the states that were stable in r²SCAN or might become so, and the hybrid hasn't tested any other charge. The valence-band top is the perfect cell's highest level, moved by r²SCAN's step from its k-point to the true top, and the gap of 4.6 eV is HSE06's by our DFT code.", "As the Fermi level rises through the gap, the defect's charge goes from +1 to 0, then −1. (+1/0) lies 0.08 eV above the valence-band top and 4.52 eV below the conduction-band bottom. (0/−1) lies 0.81 eV above the valence-band top and 3.80 eV below the conduction-band bottom.", "Counting from the valence-band top, the study from r²SCAN's energies, in the same gap, has (0/−1) at 1.27 eV. That study's energy at a charge of 0 isn't plain r²SCAN's, whose self-interaction tends to spread a carrier. The trapped hole's energy is taken from its orbital, as calculated in the same structure without that carrier.", "At a charge of −1, it has 4 O at 2.02 to 2.38 Å, where Sr had 6 O at 2.38 to 2.83 Å (of which 2 O are now 3.37 to 3.67 Å away), and lies 0.8 Å off the site. At a charge of 0, with one unpaired electron and 74% of the atoms' spin on one O, it has 4 O at 2.02 to 2.35 Å, where Sr had 6 O at 2.38 to 2.83 Å (of which 2 O are now 3.54 to 3.67 Å away), and lies 0.9 Å off the site. At a charge of +1, it has 4 O at 1.95 to 2.26 Å, where Sr had 6 O at 2.38 to 2.83 Å (of which 2 O are now 3.33 to 3.45 Å away), and lies 0.8 Å off the site, and one O atom has moved 1.2 Å off its site, and two O have formed a bond of 1.57 Å.", "At a charge of +1, HSE06 leaves a force of 0.7 eV/Å, net of any in the perfect cell, on an atom, so that state might gain up to some tenths of an eV by relaxing. With self-interaction taken out, the study in r²SCAN traps a hole 1.27 eV from the valence-band top, at a charge of 0. Methods can differ by half an eV or more on such a carrier, even on one structure.", "No starting structure put a second hole into the first one's distortion, so a state with two may lie lower than any here, which would deepen its level or add one.", "The level (+1/0) lies so near the valence-band top that the charge +1 may not be stable. In the study in r²SCAN, the last hole at a charge of +1 is bound hardly more deeply, if at all, than one that traps itself in the perfect crystal, which gains 0.84 eV with its self-interaction avoided. So it may belong or pass to the host, and that charge may not be stable. In such a compound of Nb, HSE06's gap may be too wide as well as too narrow, and the levels' depths err with it."]}, "run_times": {"this_property": ["Our DFT code, r²SCAN single point (56 atoms, 12 k-points): 9 s on 16 vCPUs (AMD EPYC).", "Our DFT code, HSE06 single point with band energies (56 atoms, 8 k-points, bands at 1 k-point): 3.5 min on 32 vCPUs (Intel Xeon).", "Our DFT code, r²SCAN single point with band energies (56 atoms, 24 k-points, bands at 4 k-points): 17 s on 16 vCPUs (AMD EPYC).", "Our DFT code, r²SCAN DFPT Γ-point phonons, permittivity and Born charges with their ground state (56 atoms, 12 k-points, further k-points of its own for the field's response): 4.1 min on 16 vCPUs (AMD EPYC).", "pydefect, finite-size charge corrections, 25 runs: 2 to 5 s each on 4 vCPUs, summing to 69 s.", "Its runs, timed or not, include those on the perfect crystal, and the semilocal search for the defect's structures."]}}